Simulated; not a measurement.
{"formula": "FrAmF6", "space_group": "R-3", "property": "refractive index and optical absorption", "method": {"name": "r²SCAN by independent particles, moved to HSE06's gap, without excitons, local fields, phonons or spin–orbit coupling", "program": "dft", "known_error": "We have no test on magnets, and in our tests on 54 other crystals with direct gaps over 1.2 eV, it missed the refractive index measured below the gap by 3% on average."}, "notes": ["Spin–orbit coupling, which is left out, splits a partly filled f shell, and may change the gap and this spectrum markedly.", "The onsets share the error of HSE06's gap. We have no test on such magnets, and in our tests on four magnetic dioxides of actinides HSE06 missed the measured gap by 0.3 eV on average.", "Coordinates of k are in the reciprocal axes of the conventional cell.", "The remaining notes are on the crystal's structure and ground state.", "Nearly all the compounds of Am and Fr from which the hull is built are copies of like elements' compounds, so a missing competing phase is likelier than usual.", "A partly filled 5f shell has several states in r²SCAN, and a calculation can end in one that is up to 0.1 eV per atom above the lowest, with another gap and another ranking of the magnetic orders. In our tests against measurement, r²SCAN bound trivalent americium too weakly, by about 0.8 eV for each Am atom, and tetravalent by 0.4. So it can make americium divalent where it really isn't.", "The ground state's moments on americium are the spins alone, without the orbital moments that spin–orbit coupling brings. In trivalent americium, the usual kind, the orbital moment cancels the spin, so americium may really have no moment.", "r²SCAN puts the filled 5f levels of americium too high and the empty ones too low, so the real gap may be much wider than r²SCAN's, as it was by 1.5 to 2 eV in our tests of three dioxides.", "With spin–orbit coupling a gap in r²SCAN is usually too narrow, so it needn't be nearer the real one than the gap without.", "r²SCAN can choose the wrong magnetic order, or give one to a crystal that really has none."], "caution": "Some of these results are doubtful; see the notes after them.", "structure": {"cell": {"a": 8.12, "c": 8.39}, "sites": [["Fr", "3a", 0, 0, 0], ["Am", "3b", 0, 0, 0.5], ["F", "18f", 0.0472, 0.2223, 0.6458]], "relaxed_in": "r²SCAN", "starting_structure": "a guess, made by putting other elements into another crystal's structure, with its cell estimated from like compounds, by learned potentials and a fit to DFT's volumes"}, "values": {"refractive_index_at_long_wavelengths": 1.59, "electronic_permittivity": 2.53, "refractive_index_at_589_nm": 1.61, "refractive_index_at_589_nm_by_polarisation": {"across c": 1.6, "along c": 1.62}, "birefringence_at_long_wavelengths": 0.018, "birefringence_at_589_nm": 0.019, "abbe_number": 41, "onset_of_direct_absorption_at_1_per_μm_eV": 4.09, "onset_above_band_gap_eV": 0.25, "onset_of_direct_absorption_at_10_per_μm_eV": 5.52, "direct_absorption_at_589_nm_per_μm": 0, "efficiency_of_an_ideal_solar_cell_0.5_μm_thick_by_direct_absorption_percent": 0.0}, "ground_state": {"method": "r²SCAN", "program": "dft", "energy_above_hull_meV_per_atom": 0, "magnetic_order": "ferromagnetic", "kind_of_order_is_decided_in_this_method": false}, "notes_on_the_results": {"notes": ["Every transition is moved up by 2.05 eV, which makes the least direct gap 3.87 eV, as in HSE06. The band gap in HSE06 is 3.84 eV, and without phonons nothing is absorbed between the two.", "The transition across r²SCAN's least direct gap, at the zone-boundary point k = (0.5, 0, 0.5), is forbidden or nearly so: its Kane energy 2|p|²/m is under 0.01 eV. The first transition at that point whose mean Kane energy is 1 eV or more lies 2.52 eV higher.", "Some polarisation reaches 1 per μm at 4.08 eV, but from 4.18 to 5.31 eV none does, and only at 5.39 eV do they all. By axis, it is first reached at 4.08 eV across c and 5.32 eV along c. In between, the strongest absorption falls back to 0.00 per μm, at 4.35 eV.", "Up to 11 eV, the mean ε₂, smoothed by 0.1 eV, has 6 peaks, of which the lowest in energy and the most prominent are 0.93 at 5.7 eV, 2.9 at 6.9 eV, 4.1 at 7.5 eV and 1.5 at 8.8 eV.", "The shift exceeds the gap that it corrects, so the strength of the absorption near the edge is uncertain. Where that absorption is strong, the index is uncertain too, even at long wavelengths. In a magnet one shift for all transitions is crude, and those within an ion's own shell, which colour many such crystals, are missing. With Am, spin–orbit coupling could lower the edge by anything from almost nothing to about 1.2 eV, and no value from this spectrum is corrected for that. If p, d or f levels of Am form a band edge, spin–orbit coupling mixes them, which can brighten a weak or forbidden transition, though not one that parity forbids, and can shrink the spread between polarisations. r²SCAN misplaces the f levels of Am, so the transitions from or to them are unreliable.", "A weaker band lies below the main absorption, and the onset at 1 per μm may be either's.", "The remaining notes are on the crystal's structure and ground state.", "The magnetic order is undecided, since the lowest states are too close to rank with confidence."]}, "run_times": {"this_property": ["HSE06 single point with band energies, 2 runs (8 atoms, 54 k-points, bands at 5 k-points, spin-polarised): 5.0 to 6.5 min each on 16 vCPUs (Intel Xeon).", "PBEsol+U single point, 2 runs (8 atoms, 3×3×3 k-mesh, spin-polarised): 6 to 9 s each on 4 vCPUs (Intel Xeon).", "PBEsol+U search for the lowest filling of the orbitals (8 atoms, 3×3×3 k-mesh, spin-polarised, light settings): 64 s on 4 vCPUs (Intel Xeon).", "r²SCAN single point with independent-particle optics, 2 runs (8 atoms, 432 k-points, spin-polarised): 38 s (1 k-point for the optics, 26 empty bands) and 2.9 min (44 empty bands, k·p interpolation between the k-points) on 16 vCPUs.", "Together these used 4.1 vCPU-hours."]}}